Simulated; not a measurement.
{"material": "amorphous Sc₀.₇Si₀.₃O₁.₄₁N₀.₁₆ on Ge", "family": "amorphous insulators on silicon, germanium and other cubic channels", "design": {"channel": "Ge", "host": "Sc", "guest": "Si", "share": 0.3, "nitrogen": 0.1}, "what": "one periodic stack of amorphous Sc₀.₇Si₀.₃O₁.₄₁N₀.₁₆ and Ge(001), with two interfaces", "formula": "Sc38Ge88N10O90Si16", "method": "A stack is periodic, with two abrupt interfaces on Ge(001), and has no native oxide, interlayer, hydrogen or fixed charge. The insulator has just enough extra anions to take the electrons of the faces' cut bonds. The insulator was melted and quenched between the faces by the learned potential PET-MAD, with every mass set to 25 u, under restraints that keep the channel whole, its back bonds free of anions, the anions apart and the film unpolarised. Then r²SCAN relaxed it for up to about eight steps at one k-point, with the channel's inner planes held, and lined up the two sides by the potentials at their atoms. The insulator's edges are medians over 6 cells of the glass alone, which PET-MAD quenched and r²SCAN relaxed. They are from PBE0 with 1/ε∞ of exact exchange, in one snapshot of PET-MAD's zero-point and 300 K vibrations. The channel's edges are HSE06's at r²SCAN's lattice, with the valence edge raised as spin–orbit coupling raises r²SCAN's. The code is our DFT code, but for the channel's lattice and spin–orbit shift and the glass's ε∞, which are VASP's.", "check_against_measurements": {"summary": "This method failed its check, against internal photoemission from one group on 12 channels and photoemission from seven groups on silicon. Between channels, a change in the insulator's conduction edge over the channel's valence edge was 0.68 eV off (root mean square), where 0.5 was allowed and predicting no change gives 0.70. A change of insulator was 0.69 eV off for electrons, against 0.64, and 0.87 for holes, against 0.92. Without silica, both were about twice as far off as predicting no change. Against internal photoemission, the conduction edges of insulators other than silica lay 0.5 eV too low on silicon, on average, and 0.5 eV too high on germanium. Barriers for holes were 0.7 eV too high on average, and Al₂O₃'s and HfO₂'s on silicon 0.9 to 2.3 eV too high. Nine of the alloy channels weren't compared, SiGe among them. The channel's gap, which the barrier for electrons subtracts, is unchecked, as are the density, the permittivity and the bonds.", "properties": {}}, "caveats": ["The potential feels no long-range field, and it sets where the ions near the interface end up, and so the interface's dipole. Melting eight pairs again in r²SCAN moved their mean barriers by up to 0.7 eV, and the standard errors leave that out.", "A stack has a gap if r²SCAN gives it over 0.3 eV at its one k-point. The others are averaged in, and the mean is unsound if they are the majority.", "By our own rule, a cell is partly crystallised if its cations' strongest Bragg peak is over half a perfect crystal's. Glassy ones have 0.15 to 0.4 of it, and some lie between.", "The hybrid's gaps of these glasses can miss those of real films by about 2 eV either way. Silica's is 9.9 eV against a measured 8.9 (Afanas'ev and Stesmans, 2000)."], "this_stack": {"electron_barrier_ev": 2.62, "hole_barrier_ev": 2.656, "r2scan_gap_at_one_k_point_ev": 0.807}, "mean_of_all_stacks": {"electron_barrier_ev": 2.666, "hole_barrier_ev": 2.61, "percent_with_a_gap": 70.0}, "partly_crystallised": false, "strongest_bragg_peak_of_the_cations": 0.192, "mean_atom_of_the_channel_faces": {"bonds_to_insulator_anions": 2.0, "bonds_to_insulator_cations": 0.125, "bonds_along_the_face": 0.0, "share_with_under_four_bonds": 0.062}, "largest_force_left_ev_angstrom": 0.346, "quench_ps": 14.1, "structure_from_learned_potential": {"lattice_angstrom": [[11.361, 0.0, 0.0], [0.0, 11.361, 0.0], [0.0, 0.0, 32.139]], "sites_fractional": [["Ge", 0.9998, 0.0168, 0.4656], ["Ge", 0.2159, 0.1895, 0.444], ["Ge", 0.0658, 0.5485, 0.4395], ["Ge", 0.2651, 0.7673, 0.4346], ["Ge", 0.5459, 0.007, 0.4355], ["Ge", 0.7547, 0.2346, 0.452], ["Ge", 0.5085, 0.5306, 0.4492], ["Ge", 0.7486, 0.6973, 0.4517], ["Ge", 0.1591, 0.3782, 0.4022], ["Ge", 0.3836, 0.1226, 0.3989], ["Ge", 0.1219, 0.8971, 0.3985], ["Ge", 0.3937, 0.6343, 0.3953], ["Ge", 0.6266, 0.3776, 0.4072], ["Ge", 0.8965, 0.1276, 0.4034], ["Ge", 0.6566, 0.8558, 0.3993], ["Ge", 0.891, 0.6229, 0.3989], ["Ge", 0.0131, 0.2621, 0.3572], ["Ge", 0.2563, 0.0036, 0.3527], ["Ge", 0.0048, 0.7586, 0.3543], ["Ge", 0.2622, 0.5068, 0.3535], ["Ge", 0.5065, 0.255, 0.3565], ["Ge", 0.7636, 0.0037, 0.3563], ["Ge", 0.5135, 0.7595, 0.3527], ["Ge", 0.7529, 0.4977, 0.3574], ["Ge", 0.125, 0.125, 0.3093], ["Ge", 0.375, 0.375, 0.3093], ["Ge", 0.125, 0.625, 0.3093], ["Ge", 0.375, 0.875, 0.3093], ["Ge", 0.625, 0.125, 0.3093], ["Ge", 0.875, 0.375, 0.3093], ["Ge", 0.625, 0.625, 0.3093], ["Ge", 0.875, 0.875, 0.3093], ["Ge", 0.0, 0.0, 0.2651], ["Ge", 0.25, 0.25, 0.2651], ["Ge", 0.0, 0.5, 0.2651], ["Ge", 0.25, 0.75, 0.2651], ["Ge", 0.5, 0.0, 0.2651], ["Ge", 0.75, 0.25, 0.2651], ["Ge", 0.5, 0.5, 0.2651], ["Ge", 0.75, 0.75, 0.2651], ["Ge", 0.125, 0.375, 0.2209], ["Ge", 0.375, 0.125, 0.2209], ["Ge", 0.125, 0.875, 0.2209], ["Ge", 0.375, 0.625, 0.2209], ["Ge", 0.625, 0.375, 0.2209], ["Ge", 0.875, 0.125, 0.2209], ["Ge", 0.625, 0.875, 0.2209], ["Ge", 0.875, 0.625, 0.2209], ["Ge", 0.0, 0.25, 0.1767], ["Ge", 0.25, 0.0, 0.1767], ["Ge", 0.0, 0.75, 0.1767], ["Ge", 0.25, 0.5, 0.1767], ["Ge", 0.5, 0.25, 0.1767], ["Ge", 0.75, 0.0, 0.1767], ["Ge", 0.5, 0.75, 0.1767], ["Ge", 0.75, 0.5, 0.1767], ["Ge", 0.125, 0.125, 0.1326], ["Ge", 0.375, 0.375, 0.1326], ["Ge", 0.125, 0.625, 0.1326], ["Ge", 0.375, 0.875, 0.1326], ["Ge", 0.625, 0.125, 0.1326], ["Ge", 0.875, 0.375, 0.1326], ["Ge", 0.625, 0.625, 0.1326], ["Ge", 0.875, 0.875, 0.1326], ["Ge", 0.9995, 0.9991, 0.0853], ["Ge", 0.2444, 0.2529, 0.0874], ["Ge", 0.999, 0.5064, 0.0874], ["Ge", 0.2508, 0.7426, 0.0846], ["Ge", 0.4928, 0.0049, 0.0885], ["Ge", 0.7453, 0.2499, 0.0888], ["Ge", 0.4973, 0.4998, 0.0843], ["Ge", 0.7428, 0.7565, 0.0898], ["Ge", 0.1207, 0.378, 0.0429], ["Ge", 0.3614, 0.1226, 0.0425], ["Ge", 0.1176, 0.8629, 0.0404], ["Ge", 0.3713, 0.6163, 0.035], ["Ge", 0.6147, 0.3603, 0.0412], ["Ge", 0.86, 0.1214, 0.0435], ["Ge", 0.6231, 0.8851, 0.046], ["Ge", 0.8625, 0.6311, 0.0469], ["Ge", 0.9619, 0.277, 0.0044], ["Ge", 0.2617, 0.9704, 0.9977], ["Ge", 0.9661, 0.7585, 0.996], ["Ge", 0.2614, 0.4575, 0.9897], ["Ge", 0.478, 0.2398, 0.9924], ["Ge", 0.6821, 0.0588, 0.0029], ["Ge", 0.4846, 0.781, 0.9993], ["Ge", 0.7582, 0.4833, 0.0047], ["O", 0.8909, 0.8788, 0.9708], ["Sc", 0.3509, 0.3239, 0.8043], ["Si", 0.7956, 0.9164, 0.7038], ["N", 0.2176, 0.5987, 0.8579], ["O", 0.1135, 0.0234, 0.7751], ["O", 0.015, 0.4886, 0.485], ["Si", 0.2433, 0.9512, 0.9039], ["Sc", 0.8521, 0.7479, 0.8472], ["O", 0.0156, 0.1794, 0.7058], ["O", 0.8812, 0.9068, 0.8102], ["O", 0.3281, 0.8261, 0.482], ["O", 0.5464, 0.6512, 0.8759], ["O", 0.4231, 0.7249, 0.8165], ["Si", 0.3712, 0.4782, 0.6465], ["O", 0.1924, 0.4866, 0.9429], ["Sc", 0.3675, 0.2184, 0.8957], ["Sc", 0.9081, 0.5342, 0.6627], ["Si", 0.8764, 0.8194, 0.5265], ["Si", 0.5377, 0.7631, 0.8424], ["O", 0.7277, 0.883, 0.6595], ["O", 0.0025, 0.7792, 0.5487], ["O", 0.5679, 0.7792, 0.9517], ["O", 0.021, 0.6635, 0.6569], ["O", 0.6315, 0.2618, 0.605], ["Sc", 0.5934, 0.5706, 0.6132], ["Sc", 0.7045, 0.6273, 0.7622], ["O", 0.0385, 0.2208, 0.6244], ["Si", 0.1549, 0.7321, 0.8641], ["Sc", 0.4317, 0.9287, 0.5302], ["O", 0.1712, 0.2975, 0.8089], ["O", 0.1831, 0.9975, 0.9487], ["O", 0.4415, 0.9454, 0.6207], ["O", 0.0326, 0.4046, 0.6642], ["O", 0.4933, 0.794, 0.5579], ["Sc", 0.5597, 0.1128, 0.7277], ["O", 0.9926, 0.6481, 0.9607], ["O", 0.3077, 0.7062, 0.7432], ["Sc", 0.9951, 0.3264, 0.8195], ["O", 0.8684, 0.2074, 0.7923], ["Si", 0.8196, 0.929, 0.9299], ["O", 0.2683, 0.8992, 0.5645], ["Sc", 0.7094, 0.0247, 0.5169], ["Sc", 0.3607, 0.5249, 0.5434], ["O", 0.3982, 0.5704, 0.6069], ["O", 0.699, 0.995, 0.9491], ["Si", 0.2525, 0.0308, 0.5862], ["O", 0.1541, 0.6728, 0.4614], ["N", 0.7719, 0.2207, 0.5114], ["Si", 0.5765, 0.3443, 0.7588], ["O", 0.8938, 0.0215, 0.9021], ["O", 0.7823, 0.8882, 0.5561], ["O", 0.7666, 0.4756, 0.5335], ["Sc", 0.5096, 0.0664, 0.8228], ["O", 0.9976, 0.1513, 0.4954], ["O", 0.7713, 0.8223, 0.9009], ["Sc", 0.6437, 0.3386, 0.5484], ["Si", 0.984, 0.2712, 0.6691], ["N", 0.6565, 0.2753, 0.7217], ["O", 0.2256, 0.7513, 0.6373], ["Sc", 0.0949, 0.6929, 0.6007], ["Si", 0.3776, 0.9994, 0.6666], ["O", 0.3484, 0.1494, 0.8322], ["Sc", 0.177, 0.6951, 0.6941], ["O", 0.5547, 0.9507, 0.4875], ["O", 0.4243, 0.875, 0.6922], ["Sc", 0.8615, 0.0731, 0.836], ["Sc", 0.1677, 0.1208, 0.8226], ["O", 0.3016, 0.2109, 0.4896], ["N", 0.3716, 0.3817, 0.865], ["O", 0.8128, 0.604, 0.883], ["O", 0.1119, 0.9363, 0.4881], ["O", 0.5094, 0.439, 0.6547], ["O", 0.481, 0.107, 0.6691], ["O", 0.2501, 0.0279, 0.638], ["O", 0.9769, 0.3242, 0.5508], ["O", 0.0144, 0.7208, 0.8763], ["Sc", 0.8246, 0.194, 0.7333], ["O", 0.201, 0.2366, 0.9034], ["Sc", 0.691, 0.9242, 0.7828], ["O", 0.2425, 0.6646, 0.5559], ["O", 0.493, 0.1691, 0.9434], ["N", 0.3926, 0.8987, 0.9781], ["O", 0.5333, 0.8902, 0.866], ["N", 0.8123, 0.6972, 0.5046], ["Sc", 0.6412, 0.8433, 0.5936], ["O", 0.2963, 0.0357, 0.7102], ["O", 0.663, 0.7555, 0.8143], ["O", 0.3401, 0.5107, 0.7922], ["Sc", 0.2154, 0.6371, 0.7905], ["N", 0.6268, 0.6116, 0.4764], ["O", 0.8512, 0.5676, 0.7214], ["O", 0.9717, 0.4404, 0.7749], ["O", 0.1471, 0.7911, 0.8162], ["O", 0.0048, 0.9984, 0.6392], ["O", 0.275, 0.3827, 0.6332], ["O", 0.8706, 0.3915, 0.9825], ["O", 0.0171, 0.4253, 0.8725], ["O", 0.3699, 0.0147, 0.9004], ["Sc", 0.1762, 0.7985, 0.5173], ["O", 0.6635, 0.1037, 0.4541], ["O", 0.1234, 0.077, 0.5721], ["Si", 0.9486, 0.5701, 0.7596], ["Sc", 0.5134, 0.1199, 0.6035], ["Sc", 0.5836, 0.7953, 0.6912], ["Sc", 0.3958, 0.5594, 0.8513], ["Sc", 0.1047, 0.0144, 0.6939], ["O", 0.842, 0.2796, 0.6716], ["O", 0.3952, 0.5046, 0.4845], ["Sc", 0.0327, 0.8754, 0.7707], ["O", 0.8759, 0.9302, 0.4901], ["O", 0.1548, 0.8564, 0.7201], ["O", 0.8994, 0.1124, 0.5703], ["N", 0.5083, 0.9728, 0.7707], ["O", 0.5633, 0.514, 0.5508], ["Si", 0.687, 0.5995, 0.5287], ["O", 0.6911, 0.5534, 0.9634], ["Sc", 0.6769, 0.6652, 0.9185], ["O", 0.4422, 0.3763, 0.7431], ["O", 0.3727, 0.352, 0.9748], ["O", 0.5497, 0.7293, 0.6355], ["O", 0.5351, 0.2325, 0.7901], ["Sc", 0.3361, 0.8919, 0.7467], ["Si", 0.0097, 0.0897, 0.6023], ["O", 0.0453, 0.5248, 0.5875], ["O", 0.1521, 0.0068, 0.8713], ["Sc", 0.1931, 0.4144, 0.8854], ["O", 0.6879, 0.0492, 0.8285], ["O", 0.2339, 0.8102, 0.8972], ["O", 0.6954, 0.6748, 0.5734], ["O", 0.7435, 0.4973, 0.6394], ["O", 0.5989, 0.0149, 0.5647], ["O", 0.9356, 0.9191, 0.7148], ["Sc", 0.0576, 0.1245, 0.9118], ["O", 0.5662, 0.6498, 0.7241], ["O", 0.0736, 0.6349, 0.7484], ["Sc", 0.9413, 0.4937, 0.5371], ["O", 0.0109, 0.2039, 0.9615], ["Sc", 0.5167, 0.9461, 0.9278], ["O", 0.0081, 0.1698, 0.853], ["Sc", 0.4214, 0.5557, 0.7373], ["Sc", 0.9664, 0.5654, 0.9069], ["Si", 0.3518, 0.2453, 0.5349], ["O", 0.3188, 0.5538, 0.6854], ["Sc", 0.6712, 0.3426, 0.6603], ["O", 0.7345, 0.8062, 0.7329], ["Sc", 0.1316, 0.3715, 0.5996], ["Si", 0.9148, 0.2082, 0.5312], ["N", 0.3578, 0.12, 0.5657], ["O", 0.4909, 0.2796, 0.5315], ["Sc", 0.3737, 0.7632, 0.6045], ["N", 0.7301, 0.0359, 0.7276], ["O", 0.8759, 0.6523, 0.793], ["O", 0.6304, 0.4687, 0.7767], ["O", 0.2755, 0.3612, 0.552]]}, "structure_after_r2scan": {"lattice_angstrom": [[11.361, 0.0, 0.0], [0.0, 11.361, 0.0], [0.0, 0.0, 32.139]], "sites_fractional": [["Ge", 0.9694, 0.0331, 0.4586], ["Ge", 0.2025, 0.1801, 0.4417], ["Ge", 0.0575, 0.5366, 0.4374], ["Ge", 0.2687, 0.7455, 0.4346], ["Ge", 0.5379, 0.0026, 0.4328], ["Ge", 0.7403, 0.2308, 0.4487], ["Ge", 0.5062, 0.5302, 0.4488], ["Ge", 0.7519, 0.6895, 0.4534], ["Ge", 0.1616, 0.3749, 0.4032], ["Ge", 0.3808, 0.1256, 0.4002], ["Ge", 0.1367, 0.878, 0.4008], ["Ge", 0.3981, 0.6258, 0.393], ["Ge", 0.62, 0.3766, 0.4068], ["Ge", 0.8816, 0.1352, 0.3983], ["Ge", 0.6532, 0.8524, 0.4], ["Ge", 0.8846, 0.6141, 0.3987], ["Ge", 0.0143, 0.264, 0.356], ["Ge", 0.2559, 0.0058, 0.3539], ["Ge", 0.9975, 0.756, 0.356], ["Ge", 0.2578, 0.5024, 0.3528], ["Ge", 0.5035, 0.252, 0.3558], ["Ge", 0.7561, 0.0001, 0.3547], ["Ge", 0.5134, 0.7593, 0.3517], ["Ge", 0.7485, 0.4943, 0.356], ["Ge", 0.125, 0.125, 0.3093], ["Ge", 0.375, 0.375, 0.3093], ["Ge", 0.125, 0.625, 0.3093], ["Ge", 0.375, 0.875, 0.3093], ["Ge", 0.625, 0.125, 0.3093], ["Ge", 0.875, 0.375, 0.3093], ["Ge", 0.625, 0.625, 0.3093], ["Ge", 0.875, 0.875, 0.3093], ["Ge", 0.0, 0.0, 0.2651], ["Ge", 0.25, 0.25, 0.2651], ["Ge", 0.0, 0.5, 0.2651], ["Ge", 0.25, 0.75, 0.2651], ["Ge", 0.5, 0.0, 0.2651], ["Ge", 0.75, 0.25, 0.2651], ["Ge", 0.5, 0.5, 0.2651], ["Ge", 0.75, 0.75, 0.2651], ["Ge", 0.125, 0.375, 0.2209], ["Ge", 0.375, 0.125, 0.2209], ["Ge", 0.125, 0.875, 0.2209], ["Ge", 0.375, 0.625, 0.2209], ["Ge", 0.625, 0.375, 0.2209], ["Ge", 0.875, 0.125, 0.2209], ["Ge", 0.625, 0.875, 0.2209], ["Ge", 0.875, 0.625, 0.2209], ["Ge", 0.0, 0.25, 0.1767], ["Ge", 0.25, 0.0, 0.1767], ["Ge", 0.0, 0.75, 0.1767], ["Ge", 0.25, 0.5, 0.1767], ["Ge", 0.5, 0.25, 0.1767], ["Ge", 0.75, 0.0, 0.1767], ["Ge", 0.5, 0.75, 0.1767], ["Ge", 0.75, 0.5, 0.1767], ["Ge", 0.125, 0.125, 0.1326], ["Ge", 0.375, 0.375, 0.1326], ["Ge", 0.125, 0.625, 0.1326], ["Ge", 0.375, 0.875, 0.1326], ["Ge", 0.625, 0.125, 0.1326], ["Ge", 0.875, 0.375, 0.1326], ["Ge", 0.625, 0.625, 0.1326], ["Ge", 0.875, 0.875, 0.1326], ["Ge", 0.9977, 0.001, 0.0864], ["Ge", 0.2424, 0.2543, 0.0879], ["Ge", 0.9977, 0.5072, 0.0879], ["Ge", 0.2471, 0.7451, 0.0847], ["Ge", 0.4912, 0.0085, 0.0881], ["Ge", 0.7389, 0.2534, 0.0889], ["Ge", 0.4958, 0.5009, 0.0845], ["Ge", 0.7432, 0.7548, 0.091], ["Ge", 0.118, 0.3787, 0.0429], ["Ge", 0.3554, 0.1241, 0.0421], ["Ge", 0.1128, 0.8671, 0.0401], ["Ge", 0.3689, 0.6193, 0.0352], ["Ge", 0.6102, 0.3622, 0.0397], ["Ge", 0.8655, 0.1336, 0.0455], ["Ge", 0.6115, 0.8719, 0.0476], ["Ge", 0.8578, 0.6281, 0.0472], ["Ge", 0.9599, 0.2838, 0.0027], ["Ge", 0.2544, 0.9742, 0.9978], ["Ge", 0.9577, 0.7589, 0.9978], ["Ge", 0.2568, 0.4656, 0.9919], ["Ge", 0.4639, 0.2472, 0.9924], ["Ge", 0.7466, 0.9901, 0.0055], ["Ge", 0.4752, 0.7839, 0.9976], ["Ge", 0.7523, 0.4863, 0.0039], ["O", 0.8611, 0.8956, 0.9748], ["Sc", 0.339, 0.3328, 0.8038], ["Si", 0.7769, 0.9223, 0.7017], ["N", 0.1991, 0.6041, 0.8583], ["O", 0.142, 0.9993, 0.7767], ["O", 0.0012, 0.4692, 0.4812], ["Si", 0.2285, 0.9577, 0.9045], ["Sc", 0.8355, 0.7609, 0.8457], ["O", 0.9953, 0.1833, 0.7011], ["O", 0.874, 0.9176, 0.8068], ["O", 0.3133, 0.8239, 0.481], ["O", 0.5299, 0.6642, 0.8768], ["O", 0.4171, 0.7305, 0.8141], ["Si", 0.3441, 0.4853, 0.6438], ["O", 0.1831, 0.4993, 0.9463], ["Sc", 0.3551, 0.2285, 0.8963], ["Sc", 0.8812, 0.5364, 0.6627], ["Si", 0.874, 0.8249, 0.5225], ["Si", 0.5245, 0.7743, 0.8425], ["O", 0.7089, 0.8872, 0.6575], ["O", 0.0015, 0.8071, 0.547], ["O", 0.5659, 0.7929, 0.952], ["O", 0.9978, 0.6612, 0.654], ["O", 0.61, 0.2559, 0.6022], ["Sc", 0.5683, 0.5695, 0.6139], ["Sc", 0.6804, 0.6325, 0.7636], ["O", 0.0191, 0.2178, 0.6201], ["Si", 0.1379, 0.7387, 0.8624], ["Sc", 0.4205, 0.9272, 0.5291], ["O", 0.1615, 0.2946, 0.8032], ["O", 0.1702, 0.0, 0.9497], ["O", 0.4241, 0.9436, 0.6204], ["O", 0.9996, 0.4042, 0.6573], ["O", 0.4764, 0.7907, 0.5577], ["Sc", 0.5383, 0.1192, 0.7276], ["O", 0.9694, 0.6683, 0.9559], ["O", 0.2655, 0.7052, 0.7449], ["Sc", 0.9939, 0.3357, 0.8164], ["O", 0.8657, 0.223, 0.7872], ["Si", 0.805, 0.9423, 0.927], ["O", 0.2546, 0.9006, 0.5607], ["Sc", 0.6954, 0.0215, 0.5148], ["Sc", 0.3395, 0.5228, 0.5414], ["O", 0.3775, 0.579, 0.6049], ["O", 0.6933, 0.0122, 0.9512], ["Si", 0.2367, 0.0301, 0.5839], ["O", 0.1486, 0.66, 0.4604], ["N", 0.7586, 0.2176, 0.5076], ["Si", 0.5601, 0.3542, 0.7579], ["O", 0.8829, 0.0292, 0.8993], ["O", 0.7668, 0.8779, 0.551], ["O", 0.7422, 0.4673, 0.531], ["Sc", 0.4977, 0.0738, 0.8228], ["O", 0.9902, 0.1529, 0.4939], ["O", 0.7582, 0.8327, 0.9006], ["Sc", 0.6247, 0.3243, 0.5454], ["Si", 0.9576, 0.2688, 0.6634], ["N", 0.6377, 0.2831, 0.7204], ["O", 0.2035, 0.752, 0.6335], ["Sc", 0.0713, 0.6985, 0.5985], ["Si", 0.3574, 0.9993, 0.6663], ["O", 0.3383, 0.1596, 0.8345], ["Sc", 0.1548, 0.7014, 0.6916], ["O", 0.5407, 0.9509, 0.4858], ["O", 0.3949, 0.8734, 0.692], ["Sc", 0.8519, 0.0841, 0.8314], ["Sc", 0.1644, 0.1214, 0.8207], ["O", 0.2739, 0.1872, 0.4911], ["N", 0.3566, 0.3924, 0.8654], ["O", 0.7959, 0.6147, 0.8808], ["O", 0.0841, 0.9237, 0.4552], ["O", 0.4799, 0.4354, 0.6501], ["O", 0.4639, 0.105, 0.6683], ["O", 0.2305, 0.0227, 0.6356], ["O", 0.9545, 0.3299, 0.5482], ["O", 0.9967, 0.7295, 0.8745], ["Sc", 0.8048, 0.1976, 0.7295], ["O", 0.1886, 0.2482, 0.905], ["Sc", 0.6745, 0.9326, 0.7806], ["O", 0.2189, 0.6624, 0.5508], ["O", 0.4846, 0.1703, 0.9448], ["N", 0.3848, 0.9033, 0.9775], ["O", 0.5192, 0.9028, 0.8656], ["N", 0.8461, 0.6949, 0.4994], ["Sc", 0.6299, 0.8376, 0.5909], ["O", 0.276, 0.0457, 0.7075], ["O", 0.6506, 0.7682, 0.8149], ["O", 0.3135, 0.5166, 0.7925], ["Sc", 0.1677, 0.6167, 0.7903], ["N", 0.6203, 0.6163, 0.4784], ["O", 0.8365, 0.5534, 0.7239], ["O", 0.0125, 0.4912, 0.7808], ["O", 0.1255, 0.7845, 0.8137], ["O", 0.9841, 0.9946, 0.6337], ["O", 0.2397, 0.4022, 0.6281], ["O", 0.8689, 0.3992, 0.982], ["O", 0.0071, 0.4292, 0.872], ["O", 0.3547, 0.0223, 0.9021], ["Sc", 0.1653, 0.7873, 0.5145], ["O", 0.6565, 0.0964, 0.4513], ["O", 0.1077, 0.0734, 0.5683], ["Si", 0.9307, 0.5911, 0.7598], ["Sc", 0.4995, 0.1112, 0.6038], ["Sc", 0.5613, 0.8029, 0.6912], ["Sc", 0.3773, 0.5731, 0.8494], ["Sc", 0.0849, 0.0188, 0.6862], ["O", 0.8156, 0.2701, 0.6661], ["O", 0.3876, 0.5131, 0.4831], ["Sc", 0.0206, 0.8713, 0.7664], ["O", 0.866, 0.9429, 0.4892], ["O", 0.1364, 0.8666, 0.7121], ["O", 0.8825, 0.1119, 0.5658], ["N", 0.4936, 0.9827, 0.7703], ["O", 0.5359, 0.5, 0.5509], ["Si", 0.6481, 0.5777, 0.5301], ["O", 0.6851, 0.5583, 0.9627], ["Sc", 0.6636, 0.6722, 0.9184], ["O", 0.428, 0.3939, 0.7428], ["O", 0.3634, 0.358, 0.9738], ["O", 0.5361, 0.731, 0.6351], ["O", 0.5159, 0.2415, 0.7884], ["Sc", 0.2935, 0.9037, 0.7469], ["Si", 0.9921, 0.0874, 0.5975], ["O", 0.0198, 0.5347, 0.5801], ["O", 0.1402, 0.0172, 0.8718], ["Sc", 0.182, 0.4274, 0.8893], ["O", 0.6786, 0.0606, 0.8254], ["O", 0.2175, 0.818, 0.8951], ["O", 0.674, 0.6646, 0.5695], ["O", 0.7155, 0.4981, 0.6409], ["O", 0.5839, 0.0064, 0.5633], ["O", 0.9174, 0.9305, 0.7127], ["Sc", 0.046, 0.1372, 0.9086], ["O", 0.5428, 0.6585, 0.725], ["O", 0.0298, 0.6846, 0.7442], ["Sc", 0.9161, 0.5087, 0.5297], ["O", 0.9883, 0.2008, 0.9597], ["Sc", 0.5022, 0.9615, 0.9292], ["O", 0.0006, 0.1782, 0.8488], ["Sc", 0.3917, 0.5732, 0.7384], ["Sc", 0.9484, 0.5736, 0.9038], ["Si", 0.3369, 0.239, 0.5324], ["O", 0.2992, 0.5619, 0.6835], ["Sc", 0.6447, 0.3404, 0.6582], ["O", 0.7176, 0.8115, 0.7311], ["Sc", 0.0971, 0.3793, 0.5943], ["Si", 0.8999, 0.2115, 0.528], ["N", 0.3444, 0.1216, 0.5669], ["O", 0.4758, 0.2688, 0.524], ["Sc", 0.36, 0.7695, 0.6058], ["N", 0.7099, 0.0414, 0.7254], ["O", 0.8468, 0.6568, 0.7934], ["O", 0.6197, 0.4726, 0.7783], ["O", 0.2644, 0.3586, 0.5476]]}, "definitions": "The barrier for holes is the channel's valence edge less the insulator's, and that for electrons is the insulator's conduction edge less the channel's. By our own rule, the glass's valence edge passes over one filled level for every 20 anions, which in oxides usually puts it 0.2 to 0.7 eV under the highest, and with nitrogen can put it further. Its conduction edge passes over up to as many empty levels that are spread over fewer than ten atoms.", "run_times": ["r²SCAN and HSE06 on the channel's crystal in our DFT code (8 atoms): 44 s on 16 vCPUs (Intel Xeon).", "melt, quench and vibrations of the glass with PET-MAD, 6 runs (113 atoms): 1,718 to 2,060 s each on 4 vCPUs (AMD EPYC).", "r²SCAN relaxation of the glass in our DFT code, 6 runs (113 atoms): 241 to 870 s each on 16 vCPUs (Intel Xeon).", "levels of the glass in our DFT code, once with HSE06 and twice with dielectric-dependent PBE0, 6 runs (113 atoms): 326 to 711 s each on 16 vCPUs (AMD EPYC, Intel Xeon).", "melt and quench of the insulator on the channel with PET-MAD, 10 runs (242 atoms): 646 to 1,311 s each on 16 vCPUs (AMD EPYC, Intel Xeon).", "r²SCAN relaxation of the stack in our DFT code, 10 runs (242 atoms): 276 to 660 s each on 16 vCPUs (Intel Xeon)."]}